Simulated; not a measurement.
{"film": "amorphous In–Ga–Zn oxide (In:Ga:Zn = 1:2:1)", "defect": "one H in an oxygen vacancy", "method": "Plane-wave PAW DFT in VASP 6.6.1, with the potentials In_d, Ga_d_GW, Zn, O and H, at 450 eV, in a periodic amorphous cell of about 72 metal atoms, made self-consistent at the one k-point (¼, ¼, ¼). Each run begins with a rough one in PBEsol, which in a charged cell gives a BRMIX warning, as it starts from neutral atoms. Every run is a single point at a structure that r²SCAN relaxed in our DFT code, in a cell that a learned potential had quenched. A defect's structure is a minimum from a search about one site. It needn't be the lowest there, nor its charge the stable one. The cell has one defect for about 100 O, and a uniform background cancels any charge. Its O are matched to the perfect film's by the least movement, which also names any vacant site, and a distance from the defect is from the nearest of that site and its H. r²SCAN and LAK are meta-GGAs, and HSE06 is a screened hybrid. A shift is a core electron's binding energy, as XPS sees it, less its element's mean in the perfect cell. An initial-state shift has no hole, and is that of the depth of r²SCAN's 1s level, for the metals too. A shift with the hole comes from the cost in total energy of taking an electron from one atom's O 1s, In 3d, Ga 2p or Zn 2p shell and out of the cell, while the valence electrons relax, without spin, and the atoms and the other core electrons are held. That cost less the 1s level's depth is set against its mean over eight O, or two atoms of that metal, drawn at random from the perfect cell, and the difference is added to the initial-state shift. A defect's cell is aligned with the perfect one on the levels of the half of the atoms that lie furthest from the defect. The atoms described are any hydroxyl's O, the nearest metal to any H on metal and, where electrons are trapped, the nearby metal or pair of metals whose spheres gain most s electrons in r²SCAN. Beside an H, those must also match the metals that hold the electrons in our DFT code. If that leaves no O or no metal, the most changed one is added, which is that within 4 Å whose 1s level the defect moves most, up or down. In, Ga and Zn count as bonded to O within 2.65, 2.35 and 2.5 Å, and to H within 2.45, 2.2 and 2.25, and H to O within 1.3.", "film's_making": "The film is modelled by 8 cubic, periodic and stoichiometric cells of 171 atoms, with no surface and no hydrogen of their own. A learned potential cooled each from a melt, at 10 K/ps from 1,900 to 700 K, at no pressure. r²SCAN relaxed the cells to zero pressure, though a cube keeps a shear stress of about 1 GPa, and aged them: it put a vacancy (neutral, and +2) or a proton at each O, or a hydride beside each metal atom, relaxed, undid that and relaxed again, and kept any form that was over 0.04 eV lower with no O–O or metal–metal bond. A wider search can still find lower ones. A sputtered or ALD film isn't made so, and its structure may differ.", "known_errors": "An initial-state shift can have the wrong sign beside a defect: in our first 450 or so defects, r²SCAN's hole added 0.4 to 1.0 eV at a hydroxyl, and took 0.3 to 1.0 eV from a metal with trapped electrons, 0.2 ± 0.1 from a hydride's metal and 0.1 ± 0.2 from an O beside a vacancy. Beside a charged defect that was alone, with no free carriers, the shifts would be roughly 0.2 eV higher for each positive charge and lower for each negative one, which can be 100% of them, and that isn't added. The few drawn atoms leave the zero of the shifts with a hole unsure by about 0.04 eV, or 8% of a shift of 0.5 eV. In five defects' cells, a cutoff of 600 eV or four k-points moved r²SCAN's shifts by at most 0.01 eV, or 2% of their mean size. Between gases, such shifts were within about 5% of those of PySCF with all electrons, though each metal had only two or three gases. No larger cell was tried, and no second code has repeated a film.", "lab_check": "Against hydroxyls' measured O 1s shifts in eight crystalline hydroxides and oxyhydroxides, r²SCAN's were 14% (0.16 eV) off on average, mostly too small, which passes our bar of 25%. LAK's and HSE06's were 12% off. In amorphous InGaZnO₄, ZnGa₂O₄ and ZnAl₂O₄, seven separations of O 1s from a metal's line, less the same in that metal's own oxide, were 92% (0.23 eV) off in r²SCAN, which misses that bar, though the sources themselves scatter by 0.1 to 0.3 eV. The shifts of metal–metal bonds in GaSe and InSe had the right sign and were 33% too small, but are too few for a test. No shift at a vacancy or a hydride was checked.", "series": "XPS shifts: single H atoms in oxygen vacancies in amorphous In–Ga–Zn oxide (In:Ga:Zn = 1:2:1)", "cell": {"name": "cell 4, site 81", "atoms_with_no_defect": "In18 Ga36 Zn18 O99", "side_Å": 12.97, "film's_density_g/cm³": 5.66}, "charge": "−1", "hydrogen_is": "H on metal", "metals_about_the_vacant_site_in_the_perfect_film": "In3Ga", "atoms_within_4_Å_of_the_defect_or_described_below,_by_their_numbers_in_this_cell,_xyz_in_Å": "the vacant site: -0.38 0.99 0.43; H 170: 0.00 0.00 0.00; Ga 26: 0.96 -0.76 0.96; In 13: 0.03 3.22 0.82; In 7: -1.45 1.49 -1.66; In 2: -1.38 0.90 2.77; O 95: 1.76 1.29 -1.59; O 104: -0.47 -0.10 -2.67; O 96: 0.56 -0.11 2.72; O 157: 0.75 -2.56 0.94; O 90: -2.95 1.44 1.57; Ga 37: 1.39 -0.30 -2.51; O 149: 2.76 -0.27 1.02; O 77: -0.08 2.61 2.97; O 161: -3.00 0.21 -0.96; Zn 58: 1.65 1.56 2.71; O 122: 2.25 2.60 1.14; O 119: -2.06 -1.08 2.34; O 137: 2.04 -1.86 -1.88; O 148: -0.33 3.23 -2.11; In 15: -3.46 -0.62 0.84; O 134: -2.69 3.21 -1.01; In 17: 3.39 1.40 -0.20; Ga 24: -3.58 2.82 0.56; In 8: -1.21 -3.40 1.13; Zn 62: 1.39 -3.45 -0.75; O 106: -2.88 -2.62 0.09; Ga 20: 1.41 2.87 -2.58", "about_this_form": ["In r²SCAN this form's highest filled level lies over the conduction edge or within 0.3 eV of it, so in a larger cell the band may take its electrons.", "Its H is bonded as at charge +1, and metals nearby trap the two further electrons. Except in Ga-rich films with no In, such forms nearly always lie over their site's form at +1 in HSE06, even with the Fermi level at the conduction edge.", "The film doesn't go back once this defect is undone, so its changes include a lasting rearrangement."], "atoms": [{"line": "O 1s of atom 148", "is": "the most changed O within 4 Å", "neighbours_(and_how_many_O_each_metal_has)": "Ga at 1.84 Å (4 O), Ga at 1.90 Å (4 O), In at 2.13 Å (5 O)", "from_the_defect_Å": 3.38, "in_the_perfect_film": "Ga at 1.87 Å (4 O), Ga at 1.91 Å (4 O), In at 2.17 Å (5 O), In at 2.48 Å (6 O)", "moved_from_there_Å": 0.7, "initial-state_shift_in_r²SCAN_eV": 0.02, "of_which_the_change_from_the_perfect_film_eV": -0.66, "shift_with_the_hole_eV": {"r²SCAN": -0.12, "LAK": -0.14, "HSE06": -0.14}}, {"line": "Ga 2p of atom 26", "is": "the nearest metal to an H on metal", "neighbours": "O at 1.81, 1.86 and 1.92 Å; H at 1.55 Å; nearest metal Zn at 2.99 Å", "from_the_defect_Å": 1.55, "in_the_perfect_film": "O at 1.77, 1.86, 1.89 and 1.90 Å; nearest metal Zn at 2.91 Å", "moved_from_there_Å": 0.4, "initial-state_shift_in_r²SCAN_eV": 0.1, "of_which_the_change_from_the_perfect_film_eV": -0.11, "shift_with_the_hole_eV": {"r²SCAN": -0.09, "LAK": -0.1, "HSE06": -0.13}}, {"line": "In 3d of atom 13", "is": "a metal with a share of the trapped electrons", "neighbours": "O at 2.23, 2.24 and 2.33 Å; nearest metal Zn at 3.00 Å", "from_the_defect_Å": 2.3, "in_the_perfect_film": "O at 2.15, 2.15, 2.17, 2.18 and 2.18 Å; nearest metal Zn at 2.90 Å", "moved_from_there_Å": 0.2, "s_electrons_gained_in_r²SCAN": 0.35, "initial-state_shift_in_r²SCAN_eV": 0.04, "of_which_the_change_from_the_perfect_film_eV": -0.64, "shift_with_the_hole_eV": {"r²SCAN": -0.64, "LAK": -0.61, "HSE06": -0.7}}], "other_atoms_within_4_Å": {"columns": "the atom (and its neighbours), its distance from the defect in Å, its initial-state shift in r²SCAN, and the change in that from the perfect film, in eV", "rows": ["In 7 (5 O, was 6 O) 2.40 0.28 0.03", "In 2 (5 O, was 6 O) 2.55 0.00 0.04", "O 95 (InGa2) 2.70 0.20 -0.03", "O 104 (InGa2) 2.71 0.34 -0.11", "O 96 (In2GaZn) 2.72 0.47 -0.11", "O 157 (InGaZn2, was InGaZn) 2.83 -0.04 0.35", "O 90 (In2Ga) 2.85 -0.44 0.04", "Ga 37 (4 O) 2.89 -0.17 -0.08", "O 149 (InGa2) 2.95 0.20 -0.18", "O 77 (In2Zn2) 3.03 -0.07 -0.39", "O 161 (In2Ga) 3.07 -0.33 -0.03", "Zn 58 (4 O) 3.11 0.10 -0.32", "O 122 (In3Zn) 3.17 0.06 -0.20", "O 119 (In3, was In4) 3.28 -0.25 -0.15", "O 137 (Ga2Zn) 3.34 -0.57 0.06", "In 15 (5 O) 3.50 -0.18 -0.12", "O 134 (InGa2) 3.51 -0.32 -0.50", "In 17 (5 O, was 6 O) 3.68 0.22 -0.07", "Ga 24 (4 O) 3.69 -0.24 0.05", "In 8 (6 O) 3.78 0.12 0.43", "Zn 62 (5 O) 3.79 -0.40 0.17", "O 106 (In3Ga) 3.89 -0.17 -0.02", "Ga 20 (4 O) 3.97 -0.24 -0.23"]}, "initial-state_shifts_in_r²SCAN_of_the_cell's_98_O": {"mean_change_from_the_perfect_film_of_the_14_within_4_Å_eV": -0.14, "greatest_eV": {"here": 0.7, "at_the_same_sites_in_the_perfect_film": 0.71}, "number_over_+0.8_eV": {"here": 0, "at_the_same_sites_in_the_perfect_film": 0}}, "rough_addition_to_the_shifts_beside_the_defect_if_it_were_alone,_with_no_background_or_free_carriers,_as_a_point_charge_in_the_film's_calculated_static_permittivity_eV": -0.21, "mean_seconds_for_one_hole_on_16_vCPUs,_with_the_last_two_starting_from_r²SCAN's_orbitals": {"the start in PBEsol": 280, "r²SCAN": 473, "LAK": 529, "HSE06": 2444}, "run_times": ["r²SCAN ground state, with core levels and field gradients, in VASP, 2 runs (171 atoms): 936 to 1,137 s each on 16 vCPUs (AMD EPYC).", "single points with a core hole in r²SCAN, then LAK, then HSE06, in VASP, 3 runs (171 atoms): 3,143 to 4,035 s each on 16 vCPUs (AMD EPYC, Intel Xeon).", "LAK ground state, with core levels and field gradients, in VASP (171 atoms): 1,290 s on 16 vCPUs (Intel Xeon).", "HSE06 ground state, with core levels and field gradients, in VASP (171 atoms): 2,717 s on 16 vCPUs (Intel Xeon)."]}